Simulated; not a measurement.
{"formula": "Ga8SbAs7", "space_group": "F-43m", "property": "point defect", "of": {"defect": "C on As's site", "site": ["As", "24g", 0.0001, 0.25, 0.25]}, "method": {"name": "HSE06 supercell at one k-point, with the atoms relaxed from where r²SCAN left them after a search in PBEsol, and corrected for its size, with r²SCAN's changes of energy in a larger supercell of 128 atoms", "program": "VASP 6.6.1, with our DFT code for the band gap and the permittivities, and pydefect 0.10.1 for the correction", "known_error": "Only two deep acceptors' levels were checked, which were 0.06 and 0.13 eV deeper than measured; those tests had no larger supercell and no relaxation in the hybrid."}, "notes": ["Only the nearest neighbours are listed, so longer bonds may be left out. An element's sites are numbered in the order in which the structure lists them.", "A shallow level's depth isn't the hybrid's own, since the model takes its mass and permittivity from the study in r²SCAN.", "The remaining notes are on the crystal's structure and ground state.", "With spin–orbit coupling a gap in r²SCAN is usually too narrow, so it needn't be nearer the real one than the gap without."], "caution": "Some of these results are doubtful; see the notes after them.", "values": {"host_band_gap_eV": 0.92, "stable_charges": [0, -1], "transition_levels": [{"charges": "0/-1", "above_valence_band_eV": 0.03, "below_conduction_band_eV": 0.89, "kind": "shallow acceptor"}]}, "structure": {"cell": {"a": 11.455}, "sites": [["Ga", "16e", 0.1295, 0.1295, 0.1295], ["Ga", "16e", 0.6247, 0.6247, 0.6247], ["Sb", "4a", 0, 0, 0], ["As", "4b", 0.5, 0.5, 0.5], ["As", "24g", 0.0001, 0.25, 0.25]], "relaxed_in": "r²SCAN", "starting_structure": "an ordered model of a disordered alloy, made by putting other elements into a structure from the Materials Project or the Crystallography Open Database and relaxing it with the learned potential PET-OMat"}, "ground_state": {"method": "r²SCAN", "program": "our DFT code", "energy_above_hull_meV_per_atom": 18, "magnetic_order": "none"}, "notes_on_the_results": {"notes": ["Charges from +1 to −1 were calculated, in a supercell of 64 atoms whose images lie 11.5 Å apart. There, at one mean-value k-point, away from Γ, VASP relaxed 21 defect structures with PBEsol, and then, with r²SCAN, the best at each charge that the defect held. A relaxation stops, often at its first step in the second functional, once it is predicted to gain under 4 meV more in the first or 8 meV in the second, and that gain is counted. One that runs out of steps may have up to 50 meV left. The size correction (after Kumagai and Oba) uses a static permittivity of 13.2, from our DFT code's perturbation theory with r²SCAN. That functional gives this crystal a direct gap of only 0.55 eV, so the permittivity is a rough one, from a coarse k-mesh that avoids the points of high symmetry. Each of two sites of As had its own search through the charges. The numbers here are for the site As2, on which the defect costs least in r²SCAN, to within 0.05 eV, at a charge of −1.", "VASP then relaxed the perfect cell and three of the defect's structures in HSE06, on the same lattice. The perfect cell's atoms moved by up to 0.01 Å, which gained 0.00 eV, and the defect's structures were given the same moves beforehand. The valence-band top is the perfect cell's highest level, moved by r²SCAN's step from its k-point to the true top. The gap of 0.92 eV is HSE06's by our DFT code on r²SCAN's structure, plus the 0.01 eV by which relaxing widened it at the cell's k-point. These values leave out spin–orbit coupling, which narrows the ground state's gap by 0.14 eV.", "With r²SCAN, VASP also relaxed the states that are stable or nearly so in a larger supercell, of 128 atoms whose images lie 16.2 Å apart, and corrected them likewise. That changed their energies by −0.06 eV at −1. HSE06 wasn't run in that cell, and its energies at those charges are given the same changes.", "As the Fermi level rises through the gap, the defect's charge goes from 0 to −1. (0/−1) is shallow: no deeper state of its hole was found, and a hydrogen-like model with a calculated band mass of 0.39 free-electron masses binds it by roughly 0.03 eV. No positive state was found to be stable in the gap.", "Counting from the valence-band top, the study from r²SCAN's energies, in HSE06's gap of 0.91 eV on r²SCAN's structure, has (0/−1) shallow, about 0.03 eV from the valence-band top by a hydrogen-like model.", "At a charge of −1, it has 4 Ga at 2.04 to 2.07 Å, where As had 4 Ga at 2.45 to 2.48 Å.", "In HSE06 some of the charge is in a band at a charge of 0, so that state is left out.", "The defect's own relaxation in HSE06 gained 0.01 eV at +1 and 0.01 eV at −1.", "The levels on the other site are only for information, and are from r²SCAN's energies in the first supercell, counted from HSE06's valence-band top. On As1 it costs 0.08 eV more in mid-gap, and has (0/−1) shallow, about 0.03 eV from the valence-band top by a hydrogen-like model.", "These further numbers aren't settled. A state at a charge of 0 isn't counted, since some of the charge is in a band. If it is counted, then by HSE06's own states, at +1, 0 and −1, (0/−1) lies 0.00 eV inside the valence band. The energy of so spread a hole depends on the cell. At its one k-point, the perfect crystal's highest filled level lies 0.21 eV below the valence-band top, and the hole gains up to 0.09 eV by exchange with itself.", "The remaining notes are on the crystal's structure and ground state.", "Without spin–orbit coupling, a narrow gap in r²SCAN of a compound of Sb, Te, Hg or Tl can be too wide as well as too narrow."]}, "run_times": {"this_property": ["Our DFT code, r²SCAN single point (16 atoms, 3×3×3 k-mesh): 9 s on 4 vCPUs (Intel Xeon Platinum 8488C).", "Our DFT code, HSE06 single point (16 atoms, 4×4×4 k-mesh): 40 s on 16 vCPUs (AMD EPYC).", "Our DFT code, r²SCAN single point with band energies (16 atoms, 4×4×4 k-mesh, bands at 4 k-points): 15 s on 4 vCPUs (Intel Xeon 6975P-C).", "Our DFT code, r²SCAN DFPT permittivity and Born charges with their ground state (16 atoms, 3×3×3 k-mesh): 7.4 min on 4 vCPUs (Intel Xeon Platinum 8175M).", "Our DFT code, r²SCAN DFPT Γ-point phonons with their ground state (16 atoms, 3×3×3 k-mesh): 15 min on 16 vCPUs (AMD EPYC).", "pydefect, finite-size charge corrections, 21 runs: 1 to 3 s each on 4 vCPUs (AMD EPYC), summing to 42 s.", "Its runs, timed or not, include those on the perfect crystal, and the semilocal search for the defect's structures."]}}